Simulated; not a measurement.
{"formula": "FrSnBr3", "space_group": "Pm-3m", "property": "spin–orbit splittings at the band edges", "method": {"name": "r²SCAN with spin–orbit coupling", "program": "dft", "known_error": "In our tests on 11 semiconductors with no atom heavier than tellurium, r²SCAN's split-off energies were typically 5% under the measured ones (in Carrier and Wei, arXiv:cond-mat/0403409), while its gaps are usually too narrow, and its spin splittings have had only one test against measurement (Sakano et al., arXiv:1205.3005)."}, "notes": ["The bands, and so the gap, were made self-consistent with spin–orbit coupling, with no atom moved.", "The crystal has an inversion, which with time reversal keeps every level twofold, so no band's spins are split.", "The remaining notes are on the crystal's structure and ground state.", "Nearly all the compounds of Fr from which the hull is built are copies of like elements' compounds, so a missing competing phase is likelier than usual.", "The ground state's two gaps alone don't show whether spin–orbit coupling has inverted the bands.", "With spin–orbit coupling a gap in r²SCAN+rVV10 is usually too narrow, unless the bands are inverted, so it needn't be nearer the real one than the gap without."], "caution": "Some of these results are doubtful; see the notes after them.", "values": {"r²SCAN_gap_without_the_coupling_eV": 0.51, "r²SCAN_gap_with_the_coupling_eV": 0.15, "valence_top_at": "R", "conduction_bottom_at": "R", "valence_spin_splitting_meV": 0, "valence_spin_splitting_coefficient_α_eV_Å": 0, "conduction_spin_splitting_meV": 0, "conduction_spin_splitting_coefficient_α_eV_Å": 0}, "structure": {"cell": {"a": 5.784}, "sites": [["Fr", "1a", 0, 0, 0], ["Sn", "1b", 0.5, 0.5, 0.5], ["Br", "3c", 0, 0.5, 0.5]], "relaxed_in": "r²SCAN+rVV10", "starting_structure": "a guess, made by putting other elements into another crystal's structure, with its cell estimated from like compounds, by learned potentials and a fit to DFT's volumes"}, "ground_state": {"method": "r²SCAN+rVV10", "program": "dft", "energy_above_hull_meV_per_atom": 0, "magnetic_order": "none"}, "notes_on_the_results": {"notes": ["In so narrow a gap the coupling may have inverted the bands, which this calculation doesn't check.", "Without the coupling, the conduction edge at R is a threefold level. With it, the second pair of levels there lies 497 meV higher than the first, and the third 497 meV higher. The closest fit to one threefold level has a split-off energy of 497 meV. That doesn't count as a value, since the coupling may have carried the level past the other edge.", "Without the coupling, the valence edge isn't a threefold level that lies clear of the other bands, so it gets no split-off energy.", "The remaining notes are on the crystal's structure and ground state.", "In r²SCAN+rVV10, a gap as narrow as this crystal's is often half the real one, or less."]}, "run_times": {"this_property": ["r²SCAN single point, 2 runs (5 atoms): 5 s (54 k-points) and 5 s (256 k-points) on 4 vCPUs (Intel Xeon).", "r²SCAN single point with band energies, 2 runs (5 atoms, 108 k-points): 5 s (bands at 14 k-points) and 7 s (bands at 51 k-points) on 4 vCPUs (Intel Xeon).", "r²SCAN+SOC single point with band energies (5 atoms, 5×5×5 k-mesh, with a search for the band edges over many further k-points): 19 s on 16 vCPUs (Intel Xeon).", "Together these used 6.5 vCPU-minutes."]}}